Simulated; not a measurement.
{"formula": "Cs2YbCuCl6", "space_group": "Fm-3m", "property": "magnetic ground state among collinear orders", "method": {"name": "r²SCAN+rVV10", "program": "dft", "known_error": "On compounds of Ce, Yb and the actinides in our tests, it told rightly whether a magnet has a net moment or is an antiferromagnet in 29 of 41, and gave moments to 30 of 43 that have no magnetic order. Its competing phases and elements may have used any of our builds. Put on one zero, their energies agreed within 0.13 meV per atom in nine of ten, but about one magnetic run in fifty ended in another state."}, "notes": ["The moments are spins alone, and a site's is that within a sphere whose radius is about 0.4 of its atom's shortest bond.", "The values with spin–orbit coupling rest on a further run, with no atom moved and the spins started along c. All the others leave it out.", "r²SCAN binds trivalent Yb too weakly, by about 0.6 eV for each Yb atom beyond its usual error, and divalent YbCl₂ by 0.4, in our tests against measurement. It also puts Yb's filled 4f levels too high, which narrows the gap of a compound of divalent Yb or closes it.", "r²SCAN+rVV10 can give a metal moments that are too large, or that the real one lacks, and can choose the wrong order."], "caution": "Some of these results are doubtful; see the notes after them.", "values": {"magnetic_order": "ferromagnetic", "kind_of_order_is_decided_in_this_method": false, "net_moment_μB_per_formula_unit": 1.0, "magnetisation_T": 0.043, "site_moments_μB": {"Yb": 0.61, "Cu": 0.28}, "spin_polarisation_at_fermi_level_percent": -100, "whole_band_gap_of_the_insulating_spin_eV": 4.07, "with_spin_orbit": {"sizes_of_spin_moments_μB": {"Yb": 0.53, "Cu": 0.26}, "net_spin_moment_μB_per_formula_unit": 0.89}, "without_it_on_the_same_k_points": {"sizes_of_spin_moments_μB": {"Yb": 0.61, "Cu": 0.28}, "net_spin_moment_μB_per_formula_unit": 1.0}, "list_of_orders_from_another_structure_or_filling": [{"order": "parallel spins", "energy_meV_per_magnetic_atom": 0}, {"order": "spins opposed in 2/3 of the Cu–Cu pairs at 7.24 Å and 1/3 of the Cu–Yb pairs at 5.13 Å", "energy_meV_per_magnetic_atom": 2.2}, {"order": "spins opposed in 2/3 of the Cu–Cu pairs at 7.24 Å and 2/3 of the Cu–Yb pairs at 5.13 Å", "energy_meV_per_magnetic_atom": 17.3}, {"order": "spins opposed in all of the Cu–Cu pairs at 7.24 Å and half of the Cu–Yb pairs at 5.13 Å", "energy_meV_per_magnetic_atom": 123}, {"order": "Cu opposed to Yb (spins opposed in none of the Cu–Cu pairs at 7.24 Å and all of the Cu–Yb pairs at 5.13 Å)", "energy_meV_per_magnetic_atom": 127}]}, "structure": {"cell": {"a": 10.256}, "sites": [["Cs", "8c", 0.25, 0.25, 0.25], ["Yb", "4a", 0, 0, 0], ["Cu", "4b", 0.5, 0.5, 0.5], ["Cl", "24e", 0.2561, 0, 0]], "relaxed_in": "r²SCAN+rVV10", "starting_structure": "a guess, made by putting other elements into a known structure and scaling its cell"}, "ground_state": {"method": "r²SCAN+rVV10", "program": "dft", "energy_above_hull_meV_per_atom": 0}, "notes_on_the_results": {"notes": ["By their coarse meshes of k-points, the list's energies can be several meV off.", "The runs in the list of orders had another structure, spin state or filling of the orbitals than the ground state, so their energies don't measure the coupling of its spins.", "The polarisation is averaged over about 0.1 eV, and is negative since it favours the minority spin.", "The magnetic order is undecided, since the lowest states are too close to rank with confidence. One of them has opposed spins and no net moment, and the values are for another.", "This is the lowest state found from 16 collinear starts. The list's distances and energies, per Yb, are from rougher runs with fewer k-points, on one structure close to the final one. With the two compared states relaxed and with the full k-points, the best other state lies 1.5 meV per Yb higher. The list leaves out further states, from +28 up.", "Parallel spins gain 103 meV per Yb on leaving the crystal's symmetry, under which the electrons share a degenerate level's orbitals equally. That comes from filling some of those orbitals rather than others, together with the distortion, and mostly from the filling if the atoms hardly move.", "A distortion to a lower symmetry strains the crystal by up to 0.2% and shifts atoms by up to 0.01 Å, which is averaged out in the structure that is given.", "It is a half-metal, with its gap in the majority spin.", "With an open 4f shell on Yb, the crystal may really have a gap: in our tests r²SCAN left none in NaYbS₂, to which HSE06 gave 2.2 eV."]}}